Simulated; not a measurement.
{"formula": "RbNa3WO5", "space_group": "C2/m", "property": "refractive index and optical absorption", "method": {"name": "r²SCAN by independent particles, moved to HSE06's gap, without excitons, local fields, phonons or spin–orbit coupling", "program": "dft", "known_error": "In our tests on 54 crystals with direct gaps over 1.2 eV, it missed the refractive index measured below the gap by 3% on average, while Abbe numbers were about a quarter too high, and absorption near the edge was often only half the measured."}, "notes": ["If p, d or f levels of W form a band edge, spin–orbit coupling mixes them, which can brighten a weak or forbidden transition, though not one that parity forbids, and can shrink the spread between polarisations.", "The onsets share the error of HSE06's gap. In our tests on 35 oxides of early transition metals to which it gave over 4 eV, HSE06's gap was always wider than the measured one, mostly an edge of absorption, by 1.0 eV on average.", "Coordinates of k are in the reciprocal axes of the conventional cell.", "The remaining notes are on the crystal's structure and ground state.", "In a wide-gap oxide of Ti, V, Nb, Ta, Mo or W, the gap in r²SCAN is typically 0 to 15% below the measured edge of absorption, by our tests."], "structure": {"cell": {"a": 8.979, "b": 7.68, "c": 9.01, "beta": 104.16}, "sites": [["Rb", "4g", 0, 0.2508, 0], ["Na", "4i", 0.1894, 0, 0.7675], ["Na", "8j", 0.0975, 0.2536, 0.3894], ["W", "4i", 0.3104, 0, 0.2458], ["O", "4i", 0.102, 0, 0.2608], ["O", "4i", 0.2569, 0, 0.0383], ["O", "4i", 0.4753, 0, 0.7455], ["O", "8j", 0.1649, 0.2825, 0.6587]], "relaxed_in": "r²SCAN", "starting_structure": "a guess, made by putting other elements into another crystal's structure, and relaxing or resizing it with learned potentials"}, "values": {"refractive_index_at_long_wavelengths": 1.75, "electronic_permittivity": 3.08, "refractive_index_at_589_nm": 1.79, "refractive_index_at_589_nm_by_polarisation": {"along b": 1.75, "perpendicular to the ab plane": 1.75, "along a": 1.87}, "birefringence_at_long_wavelengths": 0.101, "birefringence_at_589_nm": 0.118, "abbe_number": 32, "onset_of_direct_absorption_at_1_per_μm_eV": 5.39, "onset_above_band_gap_eV": 0.05, "onset_of_direct_absorption_at_10_per_μm_eV": 5.66, "direct_absorption_at_589_nm_per_μm": 0, "efficiency_of_an_ideal_solar_cell_0.5_μm_thick_by_direct_absorption_percent": 0.0}, "ground_state": {"method": "r²SCAN", "program": "dft", "energy_above_hull_meV_per_atom": 0, "magnetic_order": "none"}, "notes_on_the_results": {"notes": ["Every transition is moved up by 1.12 eV, which makes the least direct gap 5.35 eV, as in HSE06. That is also its band gap, to within 0.02 eV.", "The transition across r²SCAN's least direct gap, at the zone-boundary point k = (0, 0, 0.5), is weak: its Kane energy 2|p|²/m is 0.07 eV, as a mean over polarisations. That is summed over the 2 transitions within about 0.03 eV of the lowest. The first transition at that point whose mean Kane energy is 1 eV or more lies 0.56 eV higher.", "Some polarisation reaches 1 per μm at 5.35 eV, and at 5.47 eV all of them do, a spread of 0.12 eV. The first polarisation lies nearly perpendicular to the ab plane and the last at 16° from a, 83° apart.", "Up to 12 eV, the mean ε₂, smoothed by 0.1 eV, has peaks of 5.5 at 6.0 eV, 2.3 at 7.4 eV, 3.5 at 8.5 eV and 3.2 at 10.4 eV.", "Spin–orbit coupling, which is left out, narrows the band gap by 0.06 eV, but hardly changes the least direct one."]}, "run_times": {"this_property": ["HSE06 single point with band energies (20 atoms, 18 k-points, bands at 6 k-points): 21 s on 16 vCPUs (Intel Xeon).", "r²SCAN single point with independent-particle optics (20 atoms, 60 k-points, 154 bands, k·p interpolation between the k-points): 2.6 min on 4 vCPUs (Intel Xeon).", "r²SCAN single point with independent-particle optics (20 atoms, 60 k-points, 1 k-point for the optics, 46 empty bands): 44 s on 4 vCPUs (Intel Xeon).", "Together these used 19 vCPU-minutes."]}}